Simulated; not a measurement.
{"formula": "Mo3S4", "space_group": "P-1", "property": "vacancy", "of": {"defect": "S vacancy", "site": ["S", "2i", 0.0579, 0.7689, 0.9769], "charge": 0}, "method": {"name": "r²SCAN supercell, relaxed in a fixed cell", "program": "dft", "known_error": "In 25 pure metals the vacancy's energy was 0.3 eV from the measured one on average and up to 1.1 eV off; no alloy or metallic compound was checked, and of magnetic compounds only two oxides, whose O vacancies were 0.3 and 0.9 eV too high."}, "notes": ["Those differ slightly, which adds to the error of any difference between the runs, and can by itself fail a check.", "It is in an antiferromagnetic supercell of 56 atoms that repeats every 10.3 Å.", "In the compound the chemical potential of S is at most its element's, and wherever it is lower, the vacancy costs less by as much.", "An element's sites are numbered in the order in which the structure lists them.", "The remaining notes are on the crystal's structure and ground state.", "The measured crystal that matches it was made under high pressure, and may be only metastable at normal pressure.", "A real form can lie above another if it is made at high pressure or temperature. DFT can also misrank two forms, as r²SCAN puts rutile above anatase, and hcp Co above bcc."], "caution": "The crystal's structure or ground state is in some doubt; see the notes after the results.", "values": {"formation_energy_with_its_atom_put_in_its_element_eV": 3.25, "the_same_with_no_atom_moved_eV": 3.5, "element_as": "orthorhombic S₈ (space group Fddd)", "change_of_net_moment_muB": 0.1}, "structure": {"cell": {"a": 6.394, "b": 6.653, "c": 6.833, "alpha": 104.18, "beta": 117.53, "gamma": 103.95}, "sites": [["Mo", "2i", 0.0155, 0.0136, 0.3074], ["Mo", "2i", 0.2876, 0.5017, 0.0057], ["Mo", "2i", 0.4428, 0.9815, 0.6766], ["S", "2i", 0.0115, 0.705, 0.4301], ["S", "2i", 0.0579, 0.7689, 0.9769], ["S", "2i", 0.4475, 0.2143, 0.0324], ["S", "2i", 0.4622, 0.2788, 0.5464]], "relaxed_in": "r²SCAN", "starting_structure": "a measured one from the Crystallography Open Database"}, "ground_state": {"method": "r²SCAN", "program": "dft", "energy_above_hull_meV_per_atom": 74, "magnetic_order": "antiferromagnetic"}, "notes_on_the_results": {"notes": ["Of the sites that DFT relaxed, the cheapest is S2.", "Relaxing moves the nearest atoms: 5 Mo by 0.04 Å outwards on average.", "A learned potential (PET-OMat) gave DFT its first guesses, and found no other low minimum by pushing the atoms around this vacancy. Also relaxed: S1, 0.46 eV higher (its largest move is Mo's 0.16 Å); S4, 0.49 eV higher (its largest move is Mo's 0.28 Å and its shortest new contact is Mo–Mo at 2.98 Å); S3, 0.50 eV higher (its largest move is Mo's 0.47 Å). That comparison is only on the relaxation's coarser k-points.", "The remaining notes are on the crystal's structure and ground state.", "Another structure of this formula, a measured one (COD 1539033) in space group R-3, lies 23 meV per atom below the crystal.", "DFT often gives a metal weak moments that the real one lacks, so this one's may not be real."]}, "run_times": {"this_property": ["The learned potential PET-OMat, relaxations of a supercell with a vacancy (55 atoms, 4 defect positions): 61 s on 16 vCPUs (AMD EPYC).", "r²SCAN relaxation in a fixed cell, 4 runs (3×3×3 k-mesh, spin-polarised): from 2.8 min (56 atoms, 6 steps) to 9.4 min (55 atoms, 13 steps) on 16 vCPUs (AMD EPYC), summing to 23 min.", "r²SCAN relaxation in a fixed cell, 2 runs (55 atoms, 3×3×3 k-mesh, spin-polarised): 21 min (6 steps) and 52 min (9 steps) on 16 vCPUs (AMD EPYC).", "r²SCAN single point, 6 runs (spin-polarised): from 16 s (28 atoms, 54 k-points) to 2.9 min (55 atoms, 3×3×3 k-mesh) on 16 vCPUs (AMD EPYC), summing to 12 min.", "r²SCAN single point (55 atoms, 180 k-points, spin-polarised): 6.7 min on 32 vCPUs (AMD EPYC).", "Together these used 33 vCPU-hours.", "Its runs, timed or not, include those on the perfect crystal, but not any shared ones behind its element's energy."]}}